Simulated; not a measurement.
{"formula": "CaRu2As2", "space_group": "I4/mmm", "property": "plasma frequency and Fermi velocity", "method": {"name": "r²SCAN", "program": "The DFT code and BoltzTraP2 26.3.1", "known_error": "In our tests on 28 metals, its plasma frequencies missed the measured ones by 13% in the median and were mostly too high, most of all in the magnets Fe and FeSn, at 1.7 and 2.6 times the measured."}, "notes": ["BoltzTraP2 interpolated the bands from 210 irreducible k-points. The sums over the Fermi surface are at 300 K, without spin–orbit coupling. The plasma frequency is Drude's, unscreened. All electrons are taken to have one mean free path λ, which isn't calculated. Correlations that make electrons heavier are left out."], "values": {"plasma_frequency_eV": 3.84, "rms_fermi_velocity_1e5_m_per_s": 6.17, "resistivity_times_mean_free_path_1e-16_ohm_m2": 20.9, "lowest_plasma_frequency_eV": 3.43, "highest_plasma_frequency_eV": 4.54, "resistivity_times_mean_free_path_along_best_axis_1e-16_ohm_m2": 15.5, "resistivity_times_mean_free_path_along_worst_axis_1e-16_ohm_m2": 25.4}, "structure": {"cell": {"a": 4.179, "c": 10.366}, "sites": [["Ca", "2a", 0, 0, 0], ["Ru", "4d", 0, 0.5, 0.25], ["As", "4e", 0, 0, 0.3664]], "relaxed_in": "r²SCAN", "starting_structure": "a calculated one from the Materials Project"}, "ground_state": {"method": "r²SCAN", "program": "dft", "energy_above_hull_meV_per_atom": 0, "magnetic_order": "none"}, "notes_on_the_results": {"notes": ["The plasma frequency is 3.43 eV in the ab plane and 4.54 along c, with a root mean square of 3.84.", "The resistivity times λ is 25.4 × 10⁻¹⁶ Ω m² in the ab plane and 15.5 along c, with a harmonic mean of 20.9."]}, "run_times": {"this_property": ["r²SCAN single point with band energies, 3 runs (5 atoms, 512 k-points): from 8 s (bands at 89 k-points) to 13 s (bands at 210 k-points) on 4 vCPUs, summing to 32 s.", "BoltzTraP2, band interpolation and Boltzmann transport, 2 runs (5 atoms, 4 bands): 4 s (89 irreducible k-points) and 4 s (210 irreducible k-points) on 4 vCPUs (AMD EPYC).", "Together these used 2.7 vCPU-minutes."]}}